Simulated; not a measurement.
{"formula": "Dy2V2O7", "space_group": "Fd-3m", "property": "electronic permittivity and Born charges", "method": {"name": "HSE06 perturbation theory, with the ions held, on the structure from r²SCAN+U (U = 1 eV on V), in its magnetic order", "program": "our DFT code", "known_error": "In our tests of HSE06 on 15 magnetic insulators, beside four in which it gave no value or didn't finish, the electronic permittivity was typically 6% from the measured one, and no crystal's mean error was much over 10%, except in two compounds of Eu, whose values were 20 and 51% too high, but no tested crystal had 4f in the core."}, "notes": ["The indices and the reflectance, at normal incidence, hold well below the gap and above the vibrations, and the polarisability is by Clausius and Mossotti's relation.", "Tensors have x along a and y in the plane of a and b, and a Born tensor is that of the atom at its site's listed position, with a row for each direction of the field. An element's sites are numbered in the structure's order.", "The structure's stability wasn't tested in HSE06.", "The remaining notes are on the crystal's structure and ground state.", "Dy is calculated as trivalent, with its 4f electrons held in the core, so their moment and levels are left out. Its PAW file is pslibrary's, regenerated with an added f projector that was set by agreement with VASP.", "r²SCAN+U can choose the wrong magnetic order, or give one to a crystal that really has none.", "A U can give moments to a compound with one d electron that really has none, as it does the metal SrVO₃, and VO₂, whose ions really pair."], "caution": "Some of these results are doubtful; see the notes after them.", "values": {"electronic_permittivity": 5.53, "refractive_index": 2.35, "principal_refractive_indices": [2.352, 2.352, 2.352], "birefringence": 0.0, "reflectance_below_the_gap": 0.163, "electronic_polarisability_Å3_per_formula_unit": 17.9, "electronic_permittivity_tensor": [[5.53, 0, 0], [0, 5.53, 0], [0, 0, 5.53]], "born_charges_e": [{"site": "Dy", "mean": 3.95, "tensor": [[3.95, 0.06, 0.06], [0.06, 3.95, 0.06], [0.06, 0.06, 3.95]]}, {"site": "V", "mean": 6.34, "tensor": [[6.34, -0.11, -0.11], [-0.11, 6.34, -0.11], [-0.11, -0.11, 6.34]]}, {"site": "O1", "mean": -2.68}, {"site": "O2", "mean": -2.98, "tensor": [[-2.19, 0, 0], [0, -3.38, -1.47], [0, -1.47, -3.38]]}]}, "structure": {"origin_choice": 2, "cell": {"a": 9.994}, "sites": [["Dy", "16c", 0, 0, 0], ["V", "16d", 0.5, 0.5, 0.5], ["O", "8a", 0.125, 0.125, 0.125], ["O", "48f", 0.4197, 0.125, 0.125]], "relaxed_in": "r²SCAN+U (U = 1 eV on V)", "starting_structure": "a calculated one from the Materials Project"}, "ground_state": {"method": "r²SCAN+U", "program": "our DFT code", "energy_above_hull_meV_per_atom": 46, "magnetic_order_without_4f_moments": "ferromagnetic"}, "notes_on_the_results": {"notes": ["Where the gap without exact exchange is narrow or closed, as it is here, HSE06's electronic permittivity can be far off.", "The remaining notes are on the crystal's structure and ground state.", "Learned potentials relaxed some other structures of this formula and put them higher, and DFT didn't calculate them, so one may still be lower."]}, "run_times": {"this_property": ["Our DFT code, HSE06 single point (22 atoms, 3×3×3 k-mesh, spin-polarised): 72 s on 16 vCPUs (AMD EPYC).", "Our DFT code, HSE06 DFPT permittivity and Born charges with their ground state (22 atoms, 3×3×3 k-mesh, 6×6×6 k-mesh for the field's response in a reduced basis, 2×2×2 k-mesh for the exact exchange in that response, spin-polarised): 12 min on 32 vCPUs (AMD EPYC).", "Together these used 6.8 vCPU-hours."]}}